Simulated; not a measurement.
{"formula": "KUS3", "space_group": "Pm-3m", "property": "Bader charges", "method": {"name": "r²SCAN+rVV10, with Bader's analysis of the density", "program": "our DFT code", "known_error": "In our tests on over 100 crystals, our DFT code's and VASP's mean charges of an element differed by 0.01 e in the median, and by about 0.3 e at most, in perchlorates, where our DFT code's match a calculation with all the electrons."}, "notes": ["A Bader charge is not an oxidation state: in a salt it's usually smaller, and in an alloy it also counts how the atoms share the space.", "Our own script averages the atoms' charges, and gives any maximum of the density on a bond between two like atoms of a non-metal or metalloid to those atoms.", "The values leave out spin–orbit coupling.", "The remaining notes are on the crystal's structure and ground state.", "A partly filled 5f shell has several states in r²SCAN, and a calculation can end in one that is up to 0.1 eV per atom above the lowest, with another gap and another ranking of the magnetic orders.", "The ground state's moments on uranium are the spins alone, without the orbital moments that spin–orbit coupling brings. The real moments on uranium, and their order, may be quite different, or they may vanish.", "r²SCAN puts the filled 5f levels of uranium too high and the empty ones too low, so the real gap may be much wider than r²SCAN's.", "r²SCAN+rVV10 can choose the wrong magnetic order, or give one to a crystal that really has none."], "structure": {"cell": {"a": 5.17}, "sites": [["K", "1a", 0, 0, 0], ["U", "1b", 0.5, 0.5, 0.5], ["S", "3c", 0, 0.5, 0.5]], "relaxed_in": "r²SCAN+rVV10", "starting_structure": "a calculated one, made by putting other elements into a structure from the Materials Project or the Crystallography Open Database and relaxing it with the learned potential PET-OMat"}, "values": {"mean_charges_e": {"K": 0.87, "U": 2.17, "S": -1.01}, "mean_basin_volumes_Å3": {"K": 23.0, "U": 18.1, "S": 32.4}}, "ground_state": {"method": "r²SCAN+rVV10", "program": "our DFT code", "energy_above_hull_meV_per_atom": 13, "magnetic_order": "antiferromagnetic"}, "run_times": {"this_property": ["Our DFT code, r²SCAN+rVV10 single point with Bader charges (10 atoms, 5×5×5 k-mesh, spin-polarised): 45 s on 4 vCPUs (Intel Xeon)."]}}